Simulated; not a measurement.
{"material": "amorphous SiO₂/largely crystalline HfO₂ with an oxide layer of 75% Tc and 25% Ge", "family": "dipole layers between amorphous silica and largely crystalline hafnia", "design": {"dopant": "Ge", "codopant": "Tc", "share": 75}, "added_cations_1e14_per_cm2": {"Ge": 1.81, "Tc": 5.44}, "method": "Learned potentials made this structure. NEP89 quenched the two films, and PET-MAD relaxed them, and then, with every mass set to 25 u, melted the middle of the stack at 5000 K, held it at 3200 K for 4.5 ps, cooled it to 1400 K in 9 ps and then to 100 K, and relaxed it. r²SCAN at 500 eV (PAW, Γ point, dipole correction) then relaxed it for up to 12 steps, towards 0.12 eV/Å. Atoms tagged 0 stayed where the potentials put them, and those tagged 2 moved as one body. The undoped stacks' and crystalline oxides' values were calculated beforehand in the DFT code, with the same PAW files. A threshold shift is the vacuum step of a blank, which is the same stack with a layer of HfO₂, less this stack's. In trials with Tc alone, no chain of bonds joined the silica to the hafnia in 8 of 11 cells. The shift of such a cell is that of two separate faces with the oxide between them, and not of a bonded gate stack.", "check_against_measurements": "This method missed its check: for six elements, differences between mean shifts were 0.32 V off, where 0.25 was allowed and predicting no change gives 0.44. That supports a large change's direction, and not its size. The other quantities are unchecked. No measured shift was compared for Ge. No measured shift was compared for Tc.", "limits": "There is no silicon channel, gate metal or fixed charge, and the layer was put at the interface by hand. The potentials have no explicit long-range electrostatics. PET-MAD's energies favour large dipoles more than r²SCAN's do, so it probably exaggerates differences between layers. The slab's free faces can set its gap. The melt's height is fixed by an assumed volume for each oxide, which the added thickness mostly repeats.", "note": "This is one small glass. Its step scatters from glass to glass by 0.6 to 1.2 V, depending on the layer, so only the mean of many is a prediction. A state's shares are as the DFT code divides it among the atoms, and another division would give other shares.", "zero_of_the_shifts": "The blank only adds HfO₂ to HfO₂, which should shift nothing, yet its vacuum step lies 0.26 ± 0.05 V from that of the stack with no layer, for an unknown cause. So the zero of these shifts is unsure by about that much, and those from the blank were mostly more negative than the measured ones.", "left_out_of_the_mean_because": "the gap was under 0.2 eV", "r2SCAN": {"vacuum_step_hafnia_less_silica_eV": -0.887, "slab_gap_eV": 0.037, "highest_filled_state_shares": {"Si": 0.05, "O": 0.94, "Hf": 0.0, "Tc": 0.01, "Ge": 0.0}, "lowest_empty_state_shares": {"Si": 0.01, "O": 0.47, "Hf": 0.0, "Tc": 0.49, "Ge": 0.02}, "threshold_shift_V": -0.891, "largest_force_left_eV_per_angstrom": 0.833, "dopants": {"Ge": {"effective_coordination_number": 3.95, "oxygen_bond_angstrom": 1.752, "share_of_its_oxygens_on_Si": 0.38, "share_of_its_oxygens_on_Hf": 0.38}, "Tc": {"effective_coordination_number": 3.88, "oxygen_bond_angstrom": 1.718, "share_of_its_oxygens_on_Si": 0.17, "share_of_its_oxygens_on_Hf": 0.21}}, "Si_O_Si_bridges": 44, "oxygens_on_one_Si": 8, "O_O_bonds": 0}, "structure_from_the_learned_potentials": {"cell_angstrom": [10.5, 10.5, 32.0], "elements": "Si O O Si O O O O O O O O O O Si O O O O Si O Si O Si O O O Si O O Si O Si Si O O O O O Si O O Si Si Si Si Si O O O O O O Si Si O O O Si Si Si Si O O O O O O Si Si O O O O O Hf O O Hf Hf O O O Hf Hf O Hf O Hf O O Hf O O O O O O O O O O Hf Hf O Hf O Hf Hf Hf O O Hf O O O O O O O O Hf O O O O O O Hf O O Hf O Hf Hf O Hf O Hf Hf Hf O O O O O O O O O O O Tc O O O O O Tc O O O O O O Tc O O Tc O Ge Tc Ge O Tc O O", "tags": "011000001100101101111111010100100110011011101011111001101100001100000110122221121212221222111222221221211121111121112211121121211222111122212122111111111111111111111111111111111", "positions_angstrom": [[5.218, 5.362, 8.158], [3.64, 2.024, 12.36], [10.343, 1.843, 9.636], [4.324, 3.213, 6.269], [1.137, 1.319, 6.084], [6.629, 0.207, 6.287], [0.399, 10.289, 8.239], [4.559, 6.758, 7.599], [2.431, 3.029, 10.337], [8.013, 4.338, 18.25], [2.836, 3.386, 5.627], [2.194, 7.564, 6.814], [0.92, 8.677, 10.288], [7.838, 1.337, 8.404], [1.016, 3.013, 9.415], [9.325, 6.703, 9.995], [4.456, 1.588, 6.397], [9.096, 9.808, 9.688], [6.563, 5.935, 11.567], [10.39, 0.693, 13.591], [7.9, 4.408, 9.844], [4.754, 9.475, 9.462], [4.366, 10.041, 10.917], [7.902, 1.979, 12.392], [0.028, 6.51, 5.666], [9.551, 10.431, 14.766], [10.154, 7.907, 7.82], [0.983, 8.867, 11.881], [5.563, 3.87, 5.393], [4.366, 4.037, 7.691], [4.075, 9.021, 12.15], [4.326, 9.26, 6.446], [7.028, 4.199, 6.094], [9.336, 5.264, 9.359], [2.495, 9.092, 12.463], [3.38, 8.829, 8.811], [7.637, 2.713, 6.303], [5.841, 8.242, 9.78], [6.797, 10.182, 15.185], [1.472, 2.885, 6.363], [5.312, 3.493, 10.879], [4.453, 7.474, 11.773], [5.56, 6.905, 10.71], [0.607, 7.782, 6.496], [3.733, 3.254, 11.281], [0.201, 0.11, 6.617], [8.27, 0.061, 15.746], [7.492, 3.539, 12.294], [1.964, 9.764, 20.975], [0.022, 5.224, 14.284], [5.077, 5.701, 9.712], [1.792, 2.91, 7.955], [9.182, 0.542, 6.306], [6.811, 4.367, 11.064], [8.917, 0.947, 9.612], [9.522, 5.233, 7.716], [8.068, 1.321, 10.946], [0.12, 10.152, 12.378], [10.381, 8.952, 9.052], [7.81, 1.194, 6.802], [5.103, 0.162, 6.839], [3.623, 8.076, 7.385], [0.182, 4.348, 9.772], [1.38, 1.19, 14.101], [5.194, 0.178, 8.446], [0.514, 9.245, 5.782], [6.644, 5.122, 7.389], [0.252, 3.848, 5.89], [9.777, 5.136, 6.128], [5.729, 0.265, 14.089], [5.041, 9.499, 13.35], [8.309, 4.967, 5.407], [7.206, 1.691, 22.394], [5.417, 8.392, 24.783], [5.418, 5.674, 24.598], [1.92, 6.928, 26.18], [1.919, 5.674, 24.598], [9.445, 1.698, 20.768], [8.813, 5.657, 22.549], [5.415, 1.672, 26.172], [7.131, 9.688, 22.934], [3.665, 0.38, 26.536], [3.646, 9.784, 22.936], [7.166, 9.51, 25.069], [0.167, 4.265, 25.086], [1.914, 3.148, 24.79], [3.73, 8.559, 21.235], [7.164, 2.82, 26.606], [8.914, 1.673, 26.174], [8.917, 3.151, 24.793], [4.982, 8.036, 16.602], [2.011, 5.662, 19.141], [9.166, 4.481, 20.867], [7.166, 8.074, 26.602], [1.91, 0.424, 24.585], [8.921, 5.679, 24.604], [8.914, 0.426, 24.585], [1.919, 8.395, 24.782], [5.409, 9.881, 21.01], [0.165, 2.819, 26.607], [5.415, 0.422, 24.584], [3.272, 4.253, 19.082], [3.667, 4.262, 25.079], [2.025, 0.7, 22.453], [0.129, 4.51, 23.008], [5.446, 5.815, 22.397], [3.668, 8.076, 26.601], [1.899, 5.951, 22.516], [3.6, 3.441, 20.98], [0.187, 3.044, 21.431], [7.168, 4.599, 23.019], [3.525, 4.543, 22.885], [5.418, 6.926, 26.181], [3.584, 7.084, 22.659], [5.367, 7.328, 20.927], [7.186, 8.692, 18.979], [7.164, 0.378, 26.541], [3.67, 5.631, 26.553], [6.179, 2.834, 17.399], [3.857, 1.834, 22.41], [1.874, 2.096, 20.931], [3.668, 9.511, 25.065], [5.27, 4.515, 21.007], [2.042, 7.194, 20.575], [7.168, 5.631, 26.559], [0.033, 6.996, 22.272], [8.918, 8.397, 24.791], [0.241, 9.732, 22.866], [8.925, 0.64, 22.363], [5.417, 3.147, 24.787], [0.175, 5.632, 26.562], [1.914, 1.672, 26.173], [0.224, 1.76, 22.947], [5.539, 0.729, 22.529], [7.01, 8.571, 21.185], [2.94, 6.331, 14.496], [0.169, 9.513, 25.067], [0.162, 0.378, 26.542], [8.92, 6.93, 26.187], [0.281, 8.634, 21.14], [7.167, 4.265, 25.084], [1.713, 4.649, 20.989], [3.665, 2.82, 26.602], [0.172, 8.076, 26.6], [4.801, 2.009, 19.875], [7.219, 0.897, 19.046], [6.677, 1.213, 13.171], [0.42, 7.527, 12.619], [4.945, 0.345, 17.62], [7.354, 7.025, 22.413], [5.255, 4.859, 14.306], [3.345, 4.64, 12.182], [5.764, 1.535, 18.495], [8.569, 6.841, 19.813], [0.372, 7.665, 15.497], [0.177, 5.172, 18.595], [8.664, 9.642, 17.005], [9.359, 1.874, 13.154], [8.216, 3.394, 16.691], [8.571, 6.942, 17.198], [8.914, 9.445, 21.037], [2.846, 3.43, 14.691], [2.632, 9.475, 16.519], [8.532, 7.131, 14.204], [9.88, 3.488, 16.594], [10.192, 6.874, 14.176], [4.418, 1.054, 14.742], [10.294, 8.482, 18.918], [3.629, 4.912, 13.956], [7.655, 4.314, 15.435], [9.107, 5.266, 19.312], [8.693, 8.259, 18.231], [3.019, 1.783, 13.97], [3.768, 8.799, 19.046], [3.528, 8.348, 17.389], [8.126, 1.606, 16.252], [2.601, 6.838, 17.526]]}, "structure_after_r2SCAN": {"cell_angstrom": [10.5, 10.5, 32.0], "elements": "Si O O Si O O O O O O O O O O Si O O O O Si O Si O Si O O O Si O O Si O Si Si O O O O O Si O O Si Si Si Si Si O O O O O O Si Si O O O Si Si Si Si O O O O O O Si Si O O O O O Hf O O Hf Hf O O O Hf Hf O Hf O Hf O O Hf O O O O O O O O O O Hf Hf O Hf O Hf Hf Hf O O Hf O O O O O O O O Hf O O O O O O Hf O O Hf O Hf Hf O Hf O Hf Hf Hf O O O O O O O O O O O Tc O O O O O Tc O O O O O O Tc O O Tc O Ge Tc Ge O Tc O O", "tags": "011000001100101101111111010100100110011011101011111001101100001100000110122221121212221222111222221221211121111121112211121121211222111122212122111111111111111111111111111111111", "positions_angstrom": [[5.218, 5.362, 8.158], [3.645, 2.033, 12.37], [10.353, 1.83, 9.639], [4.324, 3.213, 6.269], [1.137, 1.319, 6.084], [6.629, 0.207, 6.287], [0.399, 10.289, 8.239], [4.559, 6.758, 7.599], [2.442, 3.004, 10.339], [7.902, 4.093, 18.322], [2.836, 3.386, 5.627], [2.194, 7.564, 6.814], [0.922, 8.713, 10.289], [7.838, 1.337, 8.404], [1.026, 2.995, 9.413], [9.327, 6.658, 10.019], [4.456, 1.588, 6.397], [9.093, 9.797, 9.688], [6.586, 5.918, 11.538], [10.394, 0.681, 13.664], [7.923, 4.375, 9.84], [4.765, 9.465, 9.452], [4.41, 10.035, 10.912], [7.914, 1.963, 12.4], [0.028, 6.51, 5.666], [9.598, 10.431, 14.888], [10.154, 7.907, 7.82], [1.018, 8.89, 11.882], [5.563, 3.87, 5.393], [4.366, 4.037, 7.691], [4.115, 9.02, 12.145], [4.326, 9.26, 6.446], [7.028, 4.199, 6.094], [9.344, 5.23, 9.356], [2.531, 9.107, 12.446], [3.38, 8.829, 8.811], [7.637, 2.713, 6.303], [5.852, 8.228, 9.764], [6.816, 10.232, 15.203], [1.472, 2.885, 6.363], [5.326, 3.483, 10.876], [4.48, 7.469, 11.775], [5.575, 6.894, 10.699], [0.607, 7.782, 6.496], [3.751, 3.234, 11.262], [0.201, 0.11, 6.617], [8.295, -0.112, 15.849], [7.504, 3.525, 12.295], [1.735, 8.995, 21.063], [-0.669, 5.224, 13.859], [5.059, 5.693, 9.712], [1.792, 2.91, 7.955], [9.182, 0.542, 6.306], [6.835, 4.348, 11.06], [8.923, 0.942, 9.607], [9.522, 5.233, 7.716], [8.1, 1.315, 10.954], [0.14, 10.125, 12.464], [10.381, 8.952, 9.052], [7.81, 1.194, 6.802], [5.103, 0.162, 6.839], [3.623, 8.076, 7.385], [0.201, 4.336, 9.763], [1.386, 1.244, 14.124], [5.194, 0.178, 8.446], [0.514, 9.245, 5.782], [6.644, 5.122, 7.389], [0.252, 3.848, 5.89], [9.777, 5.136, 6.128], [5.752, 0.265, 14.091], [5.064, 9.498, 13.356], [8.309, 4.967, 5.407], [6.982, 0.944, 22.518], [5.212, 7.648, 24.865], [5.213, 4.928, 24.68], [1.715, 6.183, 26.262], [1.714, 4.929, 24.68], [9.182, 1.058, 20.863], [8.654, 4.921, 22.65], [5.21, 0.928, 26.254], [6.892, 8.923, 23.004], [3.46, -0.366, 26.618], [3.45, 9.042, 23.001], [6.961, 8.765, 25.151], [-0.038, 3.52, 25.168], [1.709, 2.403, 24.872], [3.519, 7.823, 21.312], [6.958, 2.075, 26.688], [8.709, 0.928, 26.256], [8.712, 2.406, 24.875], [4.958, 7.414, 16.746], [1.989, 4.864, 19.214], [9.072, 3.902, 20.852], [6.961, 7.329, 26.684], [1.705, -0.321, 24.667], [8.716, 4.934, 24.686], [8.708, -0.319, 24.667], [1.714, 7.65, 24.864], [5.196, 9.178, 21.045], [-0.04, 2.074, 26.689], [5.21, -0.323, 24.666], [3.155, 3.388, 19.168], [3.462, 3.518, 25.16], [1.796, -0.068, 22.539], [-0.061, 3.759, 23.069], [5.296, 5.113, 22.465], [3.463, 7.331, 26.683], [1.724, 5.217, 22.606], [3.417, 2.688, 21.144], [0.011, 2.317, 21.491], [6.984, 3.898, 23.081], [3.32, 3.793, 22.978], [5.213, 6.181, 26.263], [3.4, 6.347, 22.728], [5.188, 6.638, 20.99], [7.213, 7.931, 18.983], [6.958, -0.367, 26.623], [3.465, 4.886, 26.635], [6.126, 2.327, 17.765], [3.628, 1.094, 22.538], [1.678, 1.341, 21.015], [3.463, 8.766, 25.147], [5.049, 3.833, 21.086], [1.902, 6.438, 20.596], [6.963, 4.886, 26.641], [-0.117, 6.264, 22.381], [8.713, 7.652, 24.873], [0.021, 8.99, 22.93], [8.724, -0.053, 22.456], [5.212, 2.402, 24.869], [-0.03, 4.887, 26.644], [1.708, 0.928, 26.255], [0.014, 1.032, 23.01], [5.314, -0.02, 22.617], [6.812, 7.922, 21.233], [2.456, 6.231, 14.376], [-0.036, 8.768, 25.149], [-0.043, -0.367, 26.624], [8.715, 6.184, 26.269], [0.031, 7.876, 21.2], [6.962, 3.52, 25.166], [1.567, 3.919, 21.048], [3.46, 2.075, 26.684], [-0.033, 7.33, 26.682], [4.767, 1.269, 20.146], [7.062, 0.114, 19.078], [6.669, 1.209, 13.148], [0.478, 7.508, 12.561], [4.716, -0.074, 17.666], [7.256, 6.284, 22.294], [5.034, 5.388, 14.334], [3.355, 4.631, 12.174], [5.64, 0.916, 18.675], [9.037, 6.448, 19.813], [-0.035, 7.449, 15.344], [0.179, 4.367, 18.567], [8.527, 9.178, 16.906], [9.344, 1.832, 13.203], [7.974, 3.097, 16.814], [8.839, 6.489, 17.21], [8.709, 8.795, 21.114], [2.98, 3.44, 14.696], [2.536, 8.686, 16.521], [8.298, 7.536, 13.709], [9.514, 3.504, 16.303], [9.852, 6.909, 13.877], [4.442, 1.05, 14.752], [10.254, 8.316, 18.868], [3.477, 5.005, 13.93], [6.986, 3.738, 15.627], [9.213, 4.776, 19.368], [8.741, 7.858, 18.174], [3.049, 1.768, 13.98], [3.586, 8.182, 19.086], [3.45, 7.636, 17.457], [8.257, 1.279, 16.724], [2.64, 6.057, 17.594]]}, "run_times": ["melt and quench of 2 cells with the learned potential PET-MAD, 64 runs (177 atoms): 2,318 to 9,558 s each on 4 vCPUs (AMD EPYC, Intel Xeon).", "r²SCAN relaxation, 124 runs (177 atoms): 171 to 2,116 s each on 16 vCPUs (AMD EPYC, Intel Xeon).", "HSE06 single point, 3 runs (177 atoms): 938 to 993 s each on 16 vCPUs (AMD EPYC)."]}